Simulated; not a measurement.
{"step": "Ru(PhEt)(chd)* → Ru(chd)* + PhEt*", "covered_by": "CO*, 12 in the cell, or 7.5 a nm²", "abbreviations": {"PhEt": "ethylbenzene, C8H10", "chd": "1,3-cyclohexadiene, C6H8"}, "face": "Ru(0001)", "about": "Part of a network of reactions for the thermal atomic layer deposition of Ru on itself. The slab was cut from the crystal at rev-vdW-DF2's lattice (a = 2.711, c = 4.276 Å), and is 6.4 Å thick, with its lowest 50% of atoms held. In rev-vdW-DF2's tests of this slab with Cl, CO and an adatom, a finer k-mesh than the energies' moved an energy of adsorption by up to 0.01 eV (0.5%), a wider cell (where the site was the same) by 0.01 eV (0.6%), and more held layers by 0.07 eV (3.3%), where the percentages are of those energies' mean size.", "method": "Plane-wave PAW DFT in our DFT code. rev-vdW-DF2 made the structures and vibrations, from starts that learned potentials proposed, and r²SCAN+rVV10, optB88-vdW and RPBE are single points on those structures. optB88-vdW is close kin to rev-vdW-DF2, so their agreement shows little. RPBE has no dispersion, so it binds large fragments too weakly, to the slab and to each other. A star marks what is adsorbed. Energies are electronic, with no zero-point energy unless they say so. PET-MAD ran with D3 dispersion. The slab is Ru100, with its lowest 50 atoms held, in a cell of 1.59 nm² by 27.5 Å, with a dipole correction. Its k-mesh is 2×2 shifted for structures and 3×3 shifted for energies, which are extrapolated from a Gaussian smearing of 0.2 eV. Each energy had a search for lower electronic states. rev-vdW-DF2's also tested for a magnet, and the other methods have spin only where it found one. In a bond or a structure the slab's atoms are marked (s) and the layer's (l), and z is from the slab's highest atom under the layer alone. Atoms count as bonded within 1.22 times the sum of their covalent radii plus 0.1 Å, and hollows of different stacking aren't told apart. Wavenumbers are with the slab held still, so by the reduced mass the stretch of a bond to one of its atoms is too low, by up to about half where that atom is much the lighter. The layer is held still too, so the stretch of a heavy atom's bond to one of its light atoms can be several times too low. The layer's copies are spectators, and whatever the equation names is added to them. Every structure has that same count, which stay whole on the slab but are arranged anew, and its energy is taken against the layer alone, as its own search arranged it, which needn't be the lowest way. What is added can squeeze the spectators into the rest of a small cell, which can cost more than on a wide face at this coverage. Only a metal atom that is added, bare or in a complex, may bond to spectators, and not if one of its ligands is their like. Any other bond to one counts as another species, and so as another step. Whether such a layer would form, or last at a process's temperature, isn't tested here. Each reactant and product is at its lowest found, in a cell of its own with the whole layer. But Ru(PhEt)(chd)* was sought by landing the free molecule, so a lower form may lie behind a barrier. A path may pass through such a form, and the values still count from the given one.", "the_layer_alone_in_rev-vdW-DF2": {"copies_by_their_bonds": {"C to 1 Ru": 9, "C to 3 Ru": 3}}, "search": "The learned potential PET-MAD began 32 scans, tried tops in 80 further arrangements of the spectators, and refined the lowest. DFT tried 3 of its lowest paths, and a lower one may exist. Moves between sites, of the spectators too, are taken to be faster than the step.", "known_errors": ["Against 15 barriers of small molecules on Ru, Rh, Ir and NiAl, derived from measurements (three are those of functionals that match molecular beams, one of them RPBE), the mean absolute error was 0.41 eV (46% of the mean size) in rev-vdW-DF2, 0.50 (55%) in r²SCAN+rVV10, 0.35 (39%) in optB88-vdW and 0.16 (18%) in RPBE. On average rev-vdW-DF2 put the 7 from the gas 0.56 eV (77%) too low, the 5 splittings on the surface 0.29 eV (31%) too low and the 3 recombinations 0.28 eV (22%) too high. In rev-vdW-DF2, 29 differences between them of over 0.2 eV (0.87 on average) were 58% off, and 86% had the right sign. So rev-vdW-DF2 missed our pass mark (0.2 eV and 25%, with differences under 50% off and 85% right in sign). RPBE met it. Trends between faces are barely tested. No measured case had a halogen, a precursor or a large ligand, or was on Mo or a silicide.", "In all 26 whole reactions that were checked against tabulated enthalpies (of metal halides, carbonyls and RuO₄), all four methods put the way from the gaseous precursor to the film too far uphill, by a mean 1.6 to 1.9 eV a molecule (47% to 57% of the mean size). Their spread doesn't show this error, and how it's shared among the steps is unknown.", "That check is of clean faces. Among spectators only two values were checked, water's binding among O on Ru and CO's barrier to burning among O on Rh (with 0.44 of a layer, against the measured 0.5), and the mean absolute error was 0.18 eV (20% of the mean size) in rev-vdW-DF2, 0.33 (37%) in r²SCAN+rVV10, 0.18 (21%) in optB88-vdW and 0.27 (30%) in RPBE. These are too few for a pass.", "A lower arrangement may exist. A fragment that is no step's reactant has seldom had such a start.", "Of 161 random states and tops on covered faces, a search twice as long from another seed found one lower by over 0.1 eV for 29 (18%), by 1.12 eV at most, and only a higher one for 25. It found one for 1 of the 2 that had none.", "In 14 random cases with no spin in the narrower cells, VASP's r²SCAN+rVV10 gave the saddles' heights over their two ends within 0.008 eV of this program's on average (1.0% of their mean size), and 0.04 eV at worst."], "outcome": "The top is a saddle that was converged on DFT's forces, with a negative curvature along its mode. DFT relaxations from its two sides gave the structures before and after it. Those could stop at 0.05 eV/Å, so either may be a shelf and no true minimum. It's the highest point of a path of several stages, not all of which DFT followed. The saddle's mode hardly changes the reacting Ru–C distance, so it's mainly another motion, such as a turn, a slide or an approach to the slab.", "top_above_the_reactants_eV": {"covered": {"rev-vdW-DF2": 1.16, "r²SCAN+rVV10": 1.16, "optB88-vdW": 1.27, "RPBE": 1.52, "range": "0.36 eV, 28% of their mean size (0.11 eV without RPBE)"}}, "top_above_the_free_molecule_eV": {"covered": {"rev-vdW-DF2": -0.81, "r²SCAN+rVV10": -1.19, "optB88-vdW": -0.54, "RPBE": 3.38, "range": "4.57 eV, 309% of their mean size (0.65 eV without RPBE)", "signs": "differ, but only by RPBE's"}}, "rates": {"about": "By transition-state theory, at kT/h over the highest in free energy of the top and the two sides, with no tunnelling, diffusion or count of equivalent paths. Where two fragments meet, a constant is per site, and is to be multiplied by both coverages. The adsorbate's atoms vibrate harmonically on a rigid slab, with imaginary modes and those under 50 cm⁻¹ raised to that, which understates the entropy of what is loosely bound. They leave out the layer's own vibrations and the entropy of its arrangements. The products apart have no energy here, so no rise to them is counted.", "°C": [200, 300, 400], "forward": {"rev-vdW-DF2_zero_point_change_to_the_top_eV": -0.08, "rev-vdW-DF2_prefactor_over_the_top_at_300_°C_per_s": "2.5e+12", "log10_rate_constant_per_s": {"rev-vdW-DF2": [0.9, 2.9, 4.3], "r²SCAN+rVV10": [0.9, 2.9, 4.3], "optB88-vdW": [-0.3, 1.9, 3.5], "RPBE": [-2.9, -0.2, 1.7], "range": [3.8, 3.1, 2.6], "range_without_RPBE": [1.2, 1.0, 0.8]}}, "from_the_gas": {"about": "Of an ideal gas that is trapped at every collision, and then either leaves or takes this step, on 15 sites a nm². It assumes a free way to where the path begins, which may be a ready hole in the layer, so the real chance may be orders of magnitude lower.", "collisions_per_site_and_s_at_10_Pa": [4800.0, 4300.0, 4000.0], "log10_chance_per_collision_if_the_way_in_is_free": {"rev-vdW-DF2": [0.0, 0.0, -0.3], "r²SCAN+rVV10": [0.0, 0.0, 0.0], "optB88-vdW": [-0.5, -1.3, -2.0], "RPBE": [-42.1, -35.8, -31.4], "range": [42.1, 35.8, 31.4], "range_without_RPBE": [0.5, 1.3, 2.0]}}}, "in_rev-vdW-DF2": {"apart": {"Ru(PhEt)(chd)*": "C to 1 Ru (×4)", "Ru(chd)*": "Ru to 3 Ru"}, "along_the_path": {"before": {"eV_against_the_top_on_the_structures_mesh": -0.03, "parting_Ru1–C12_Å": 2.1, "bonded": "C to 1 Ru (×5); H to 1 Ru"}, "top": {"eV_against_the_top_on_the_structures_mesh": 0.0, "parting_Ru1–C12_Å": 2.15, "bonded": "H to 1 Ru; C to 1 Ru (×4)"}, "after": {"eV_against_the_top_on_the_structures_mesh": -1.9, "parting_Ru1–C12_Å": 4.04, "bonded": "C to 1 Ru (×6); H to 1 Ru; Ru to a spectator's O (×3)"}}, "at_the_top": {"bonds_to_the_slab_Å": {"H7–Ru(s)": [1.86], "C10–Ru(s)": [2.25], "C14–Ru(s)": [2.25], "C16–Ru(s)": [2.36], "C18–Ru(s)": [2.21]}, "own_bonds_Å": {"C2–C6": 1.52, "C6–H7": 1.2, "C6–C9": 1.49, "Ru1–C10": 2.37, "C9–C10": 1.45, "Ru1–C12": 2.15, "C10–C12": 1.46, "C12–C14": 1.45, "C14–C16": 1.45, "C9–C18": 1.44, "C16–C18": 1.43, "Ru1–C20": 2.1, "Ru1–C22": 2.09, "C20–C22": 1.43, "Ru1–C24": 2.11, "C22–C24": 1.44, "C24–C26": 1.52, "C26–C29": 1.54, "Ru1–C32": 2.12, "C20–C32": 1.44, "C29–C32": 1.51}, "bader_charge_e": 0.46, "bader_charges_e": {"Ru1": 0.66, "C2": 0.03, "C6": -0.03, "C9": -0.06, "C10": -0.22, "C12": -0.22, "C14": -0.13, "C16": -0.1, "C18": -0.11, "C20": -0.1, "C22": -0.1, "C24": -0.09, "C26": 0.05, "C29": 0.05, "C32": -0.07}, "work_function_eV": {"the_layer_alone": 6.45, "with_it": 5.03}, "moment_of_the_cell_μB": 0.47, "wavenumbers_cm-1": "34i 40 51 61 80 89 97 122 143 153 164 192 221 229 260 263 340 376 403 407 412 444 449 470 505 509 555 565 582 606 658 718 731 763 791 801 819 837 839 850 867 878 885 911 915 956 966 971 983 992 999 1034 1049 1056 1088 1092 1096 1117 1128 1156 1163 1213 1242 1252 1293 1293 1313 1320 1344 1359 1372 1376 1397 1399 1402 1427 1429 1432 1442 1447 1508 1831 2915 2926 2946 2952 2971 2979 3001 3019 3020 3029 3030 3058 3067 3071 3080 3092 3113", "to_the_nearest_spectators_Å": ["H11–O(l) 2.16", "H19–O(l) 2.27", "H13–C(l) 2.39"]}}, "notes": ["The clean face's top is no saddle.", "In RPBE the reactant lies above the free molecule at this structure, so barriers and rates from that state mean little there."], "doubts": ["The barrier to getting through the layer from the gas has no estimate here, and may be what limits this step."], "run_times": ["a search for a fragment's layers with the learned potential PET-MAD (162 atoms): 6,387 s on 16 vCPUs (Intel Xeon).", "anneals by molecular dynamics, and relaxations with a learned potential, and not DFT (124 atoms): 108 s on one shared H100.", "relaxations with a learned potential, and not DFT (124 atoms): 2 s on one shared H100.", "rev-vdW-DF2 relaxation of a slab in our DFT code, 4 runs (124 atoms): 232 to 694 s each on 16 vCPUs (AMD EPYC).", "rev-vdW-DF2 single point on a slab in our DFT code, with a search for lower electronic states, 3 runs (124 atoms): 91 to 3,045 s each on 16 vCPUs (AMD EPYC, Intel Xeon).", "a search for a fragment's poses with the learned potential PET-MAD (133 atoms): 677 s on 16 vCPUs (AMD EPYC).", "a search for a step's saddles with the learned potential PET-MAD, 2 runs (133 to 157 atoms): 4,969 to 8,931 s each on 16 vCPUs (AMD EPYC, Intel Xeon).", "a search for a fragment's poses among spectators with the learned potential PET-MAD (157 atoms): 751 s on 16 vCPUs (Intel Xeon).", "rev-vdW-DF2 search for a saddle and its ends in our DFT code, with the learned potential PET-MAD choosing the steps (157 atoms): 10,940 s on 16 vCPUs (Intel Xeon).", "r²SCAN+rVV10 single point on a slab in our DFT code, with a search for lower electronic states (124 atoms): 1,275 s on 16 vCPUs (Intel Xeon).", "optB88-vdW single point on a slab in our DFT code, with a search for lower electronic states (124 atoms): 215 s on 16 vCPUs (Intel Xeon).", "RPBE single point on a slab in our DFT code, with a search for lower electronic states (124 atoms): 228 s on 16 vCPUs (Intel Xeon).", "rev-vdW-DF2 single point on a slab in our DFT code, with a search for lower electronic states (157 atoms): 374 s on 32 vCPUs (AMD EPYC).", "r²SCAN+rVV10 single point on a slab in our DFT code, with a search for lower electronic states (157 atoms): 625 s on 32 vCPUs (AMD EPYC).", "optB88-vdW single point on a slab in our DFT code, with a search for lower electronic states (157 atoms): 488 s on 32 vCPUs (AMD EPYC).", "RPBE single point on a slab in our DFT code, with a search for lower electronic states (157 atoms): 359 s on 32 vCPUs (AMD EPYC).", "rev-vdW-DF2 force constants of an adsorbate by finite differences in our DFT code, 6 runs (157 atoms): 2,256 to 12,174 s each on 16 vCPUs (AMD EPYC, Intel Xeon)."]}